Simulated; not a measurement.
{"formula": "KCaBe2(BO3)2F", "space_group": "P-31c", "property": "spin–orbit splittings at the band edges", "method": {"name": "r²SCAN with spin–orbit coupling", "program": "dft", "known_error": "In our tests on 11 semiconductors with no atom heavier than tellurium, r²SCAN's split-off energies were typically 5% under the measured ones (in Carrier and Wei, arXiv:cond-mat/0403409), while its gaps are usually too narrow, and its spin splittings have had only one test against measurement (Sakano et al., arXiv:1205.3005)."}, "notes": ["The bands, and so the gap, were made self-consistent with spin–orbit coupling, with no atom moved.", "The crystal has an inversion, which with time reversal keeps every level twofold, so no band's spins are split.", "The remaining notes are on the crystal's structure and ground state.", "The gap in r²SCAN is typically 20 to 30% too narrow, by our tests."], "values": {"r²SCAN_gap_without_the_coupling_eV": 5.88, "r²SCAN_gap_with_the_coupling_eV": 5.88, "valence_top_at": "M", "conduction_bottom_at": "Γ", "valence_spin_splitting_meV": 0, "valence_spin_splitting_coefficient_α_eV_Å": 0, "conduction_spin_splitting_meV": 0, "conduction_spin_splitting_coefficient_α_eV_Å": 0}, "structure": {"cell": {"a": 4.709, "c": 14.563}, "sites": [["K", "2a", 0, 0, 0.25], ["Ca", "2b", 0, 0, 0], ["Be", "4f", "1/3", "2/3", 0.1332], ["B", "4f", "1/3", "2/3", 0.6055], ["O", "12i", 0.0223, 0.3984, 0.6044], ["F", "2c", "1/3", "2/3", 0.25]], "relaxed_in": "r²SCAN", "starting_structure": "a measured one from the Crystallography Open Database"}, "ground_state": {"method": "r²SCAN", "program": "dft", "energy_above_hull_meV_per_atom": 0, "magnetic_order": "none"}, "notes_on_the_results": {"notes": ["Without the coupling, neither edge is a threefold level that lies clear of the other bands, so no split-off energy is given."]}, "run_times": {"this_property": ["r²SCAN+SOC single point with band energies (26 atoms, 48 k-points, with a search for the band edges over many further k-points): 18 s on 16 vCPUs (AMD EPYC)."]}}